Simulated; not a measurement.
{"formula": "Cs8Fe2O7", "space_group": "P2_1/c", "property": "Bader charges", "method": {"name": "r²SCAN+U (U = 2.5 eV on Fe), with Bader's analysis of the density", "program": "our DFT code", "known_error": "In our tests on over 100 crystals, our DFT code's and VASP's mean charges of an element differed by 0.01 e in the median, and by about 0.3 e at most, in perchlorates, where our DFT code's match a calculation with all the electrons."}, "notes": ["A Bader charge is not an oxidation state: in a salt it's usually smaller, and in an alloy it also counts how the atoms share the space.", "Our own script averages the atoms' charges, and gives any maximum of the density on a bond between two like atoms of a non-metal or metalloid to those atoms.", "The remaining notes are on the crystal's structure and ground state.", "In our tests on oxides, the gap in r²SCAN with a U missed measured ones by 0.5 eV on average, and was about as often too wide as too narrow.", "r²SCAN+U can choose the wrong magnetic order, or give one to a crystal that really has none."], "values": {"mean_charges_e": {"Cs": 0.78, "Fe": 1.68, "O": -1.38}, "mean_basin_volumes_Å3": {"Cs": 34.4, "Fe": 9.9, "O": 17.9}}, "structure": {"cell": {"a": 7.4, "b": 17.992, "c": 7.223, "beta": 119.13}, "sites": [["Cs", "4e", 0.2172, 0.1923, 0.7628], ["Cs", "4e", 0.2298, 0.5074, 0.2674], ["Cs", "4e", 0.246, 0.7142, 0.2905], ["Cs", "4e", 0.3627, 0.0837, 0.3555], ["Fe", "4e", 0.1371, 0.594, 0.6367], ["O", "2a", 0, 0, 0], ["O", "4e", 0.0296, 0.1729, 0.0419], ["O", "4e", 0.1496, 0.6047, 0.904], ["O", "4e", 0.4033, 0.5974, 0.6613]], "relaxed_in": "r²SCAN+U (U = 2.5 eV on Fe)", "starting_structure": "a calculated one from the Materials Project"}, "ground_state": {"method": "r²SCAN+U", "program": "our DFT code", "energy_above_hull_meV_per_atom": 0, "magnetic_order": "antiferromagnetic"}, "run_times": {"this_property": ["Our DFT code, r²SCAN+U single point with Bader charges (34 atoms, 60 k-points, spin-polarised): 2.7 min on 16 vCPUs (AMD EPYC)."]}}